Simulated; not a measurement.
{"formula": "Ag5Au4Sn", "space_group": "C2/m", "property": "orbital make-up of the electronic states", "method": {"name": "r²SCAN, with Löwdin's projections of the states", "program": "our DFT code", "known_error": "In our tests on 61 crystals, our DFT code and VASP agreed within 0.05 eV on a centre and 1 point on a share nine times in ten, but another choice of orbitals often changes a share by 10 to 60% of itself, and typically moves a centre by 0.1 eV, or by 0.3 for an early metal's d and 0.7 for a metal's p."}, "notes": ["Our DFT code projects the states on free atoms' orbitals, made orthogonal by Löwdin's method, and our own script averages over energy, so counts and shares are approximate.", "A shell's centre is the mean energy of the middle 80% of its filled states, over all its element's atoms, and its marks are the means around their 10% and 90% points. Its count includes its share of the bonds, so a formally empty shell has one too.", "Energies are from the Fermi level, and states are counted down to −12 eV, or −17 for Sn 5s and Sn 5p. A shell may have gaps between its marks, so its centre is a mean and needn't be a level. Weight in a distant band can pull a mark far out, and the centre too.", "Densities of states are of both spins, and are converged to about 5%, except beside narrow peaks and in dips. Those at the Fermi level are averaged over about 0.1 eV, so beside a steep edge they take in its tail.", "These states are calculated without spin–orbit coupling, which would split Au 5d and Sn 5p."], "caution": "Some of these results are doubtful; see the notes after them.", "values": {"filled_shells": {"Ag 4d": {"electrons_per_atom": 9.9, "centre_eV": -4.75, "lower_mark_eV": -6.2, "upper_mark_eV": -3.2}, "Au 5d": {"electrons_per_atom": 9.8, "centre_eV": -4.39, "lower_mark_eV": -6.2, "upper_mark_eV": -2.7}, "Sn 5s": {"electrons_per_atom": 1.6, "centre_eV": -7.31, "lower_mark_eV": -10.5, "upper_mark_eV": -1.4}, "Sn 5p": {"electrons_per_atom": 2.9, "centre_eV": -4.05, "lower_mark_eV": -7.8, "upper_mark_eV": -0.6}}, "states_at_the_fermi_level_per_eV_per_atom": 0.29, "mean_states_per_eV_per_atom_in_ranges_from_the_fermi_level": {"−1.5 to 0 eV": 0.29, "−0.3 to 0 eV": 0.28, "0 to 0.3 eV": 0.28, "0 to 1.5 eV": 0.26}, "shares_at_the_fermi_level_percent": {"Sn 5p": 17, "Au 5d": 12, "Ag 4d": 8, "Sn 5s": 4, "the rest": 59}, "states_at_the_fermi_level_per_eV_per_atom_of_its_element": {"Ag 4d": 0.044, "Au 5d": 0.087, "Sn 5s": 0.12, "Sn 5p": 0.49}}, "structure": {"cell": {"a": 15.239, "b": 3.015, "c": 8.153, "beta": 105.59}, "sites": [["Ag", "2a", 0, 0, 0], ["Ag", "4i", 0.2007, 0, 0.1011], ["Ag", "4i", 0.3975, 0, 0.7049], ["Au", "4i", 0.2018, 0, 0.6017], ["Au", "4i", 0.3986, 0, 0.1892], ["Sn", "2c", 0, 0, 0.5]], "relaxed_in": "r²SCAN", "starting_structure": "a calculated one from the Alexandria database"}, "ground_state": {"method": "r²SCAN", "program": "our DFT code", "energy_above_hull_meV_per_atom": 66, "magnetic_order": "none"}, "notes_on_the_results": {"notes": ["Within 1.5 eV of the Fermi level the density of states, per eV and atom and averaged over about 0.1 eV, is highest (0.31) at −1.20 eV. Within 1.5 eV of the Fermi level it is lowest (0.24) at +0.65 eV.", "The rest of the states lies in shells that aren't named, such as most elements' outer s, or in no orbital, as between the atoms. At the Fermi level it is so large that the named shells are a poor description. Most metals' empty p shells aren't projected on, so their neighbours' counts and shares take in part of that weight.", "The remaining notes are on the crystal's structure and ground state.", "Another structure of this formula, one from Alexandria in space group P-1, lies 36 meV per atom below the crystal."]}, "run_times": {"this_property": ["Our DFT code, r²SCAN single point with density of states (10 atoms, 720 k-points, 4,356-point k-mesh for the density of states): 2.6 min on 16 vCPUs (Intel Xeon)."]}}